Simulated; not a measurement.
{"formula": "CsRbMnBr4", "space_group": "P2_1/m", "property": "relaxed structure and formation energy", "method": {"name": "r²SCAN+U+rVV10 (U = 1.7 eV on Mn)", "program": "dft", "known_error": "On oxides and halides with a U in our tests, it missed measured formation enthalpies by 0.03 eV per atom and volumes by 2% on average. Its competing phases and elements may have used any of our builds. Put on one zero, their energies agreed within 0.13 meV per atom in nine of ten, but about one magnetic run in fifty ended in another state."}, "notes": ["A learned potential took the relaxation's first steps, and DFT finished it. No distortion of lower symmetry was looked for, except any that an order of spins or orbitals brings, so the crystal may be unstable against one.", "The hull is built from a list of measured and predicted phases of these elements, in the same method. Most of those were relaxed by a learned potential and then loosely by DFT, which in a few left the potential's cell as it was.", "The energies of the metals with a U, and of O₂, F₂ and Cl₂, each have a shift that is fitted to measured formation enthalpies.", "A label such as Br1 counts that element's sites, in the structure's order.", "The formation energy is relative to bcc Cs, bcc Rb, Mn's fitted energy and solid Br₂.", "Our list of phases has no other structure of this formula, so none was compared.", "In our tests on five chlorides and bromides, the gap in r²SCAN with a U was up to 1.5 eV too narrow.", "r²SCAN+U+rVV10 can choose the wrong magnetic order, or give one to a crystal that really has none."], "structure": {"cell": {"a": 6.977, "b": 7.578, "c": 10.365, "beta": 111.75}, "sites": [["Cs", "2e", 0.1733, 0.25, 0.4056], ["Rb", "2e", 0.3083, 0.25, 0.9701], ["Mn", "2e", 0.6815, 0.25, 0.7824], ["Br", "2e", 0.8621, 0.25, 0.0428], ["Br", "2e", 0.9137, 0.25, 0.6505], ["Br", "4f", 0.5509, 0.4883, 0.2757]], "relaxed_in": "r²SCAN+U+rVV10 (U = 1.7 eV on Mn)", "before_relaxation": {"source": "a calculated one from the Alexandria database", "space_group": "P2_1/m", "cell": {"a": 7.806, "b": 7.795, "c": 10.068, "beta": 108.67}, "sites": [["Cs", "2e", 0.2147, 0.25, 0.4256], ["Rb", "2e", 0.2814, 0.25, 0.9517], ["Mn", "2e", 0.7135, 0.25, 0.8015], ["Br", "2e", 0.8902, 0.25, 0.0565], ["Br", "2e", 0.9089, 0.25, 0.6467], ["Br", "4f", 0.4986, 0.5002, 0.2531]]}}, "values": {"formation_energy_eV_per_atom": -1.712, "energy_above_hull_meV_per_atom": 28, "band_gap_eV": 4.07, "gap_is_direct": true, "least_direct_gap_eV": 4.07, "density_g_per_cm3": 3.87, "volume_Å3_per_atom": 36.36, "magnetic_order": "antiferromagnetic", "kind_of_order_is_decided_in_this_method": true, "net_moment_μB_per_formula_unit": 0.0, "dimensions_of_bonding": 3, "is_polar": false, "nearest_neighbours_Å": {"Mn–Br": 2.48, "Rb–Br": 3.43, "Cs–Br": 3.58}, "neighbours": {"Cs": "10 Br (8 at 3.58 to 3.85 and 2 at 4.43 Å) and 1 Mn at 4.19 Å [1 more Br at 4.84 Å]", "Rb": "9 Br at 3.43 to 3.96 Å and 1 Mn at 3.78 Å", "Mn": "4 Br (1 at 2.48, 2 at 2.49 and 1 at 2.52 Å) [MnBr₄ tetrahedron, angles 106 to 115°]", "Br1": "1 Mn at 2.52 Å, 4 Rb (1 at 3.46, 1 at 3.65 and 2 at 3.96 Å) and 1 Cs at 3.58 Å", "Br2": "1 Mn at 2.48 Å, 1 Rb at 3.43 Å and 3 Cs (1 at 3.62 and 2 at 3.85 Å)", "Br3": "1 Mn at 2.49 Å, 2 Rb at 3.49 and 3.64 Å and 3 Cs (1 at 3.72, 1 at 3.83 and 1 at 4.43 Å)"}, "lowest_mixture_of_other_formulas": [{"formula": "CsMnBr3", "space_group": "P6_3/mmc", "share_of_atoms": 0.714, "formation_energy_eV_per_atom": -1.643, "structure_is_from": "the Materials Project"}, {"formula": "RbBr", "space_group": "Pm-3m", "share_of_atoms": 0.286, "formation_energy_eV_per_atom": -1.985, "structure_is_from": "the Materials Project"}], "energy_above_that_mixture_meV_per_atom": 28}, "notes_on_the_results": {"notes": ["The lowest orders that were compared lie within 1 meV per magnetic atom of each other, so in this method the crystal would order only below about 10 K, if at all, unless other pairs of spins couple more strongly.", "The RbBr in the mixture lies 3 meV per atom below its usual form, which is in space group Fm-3m (COD 9009737).", "Occupations of the d shells' natural orbitals, out of 1 for each spin, with U = 1.7 eV on Mn: Mn, majority 1.00 × 2, 0.99 × 3 and minority 0.08 × 2, 0.07, 0.04 × 2.", "The band gap is direct, at Γ."]}, "run_times": {"relaxation_and_ground_state": ["The learned potential PET-OMat, first guess at the structure, which DFT may not use (14 atoms): 13 s on 4 vCPUs (AMD EPYC).", "r²SCAN+U+rVV10 single point, 20 runs (spin-polarised): from 5 s (14 atoms, 24 k-points, light settings) to 25 s (28 atoms, 12 k-points, light settings) on 16 vCPUs, summing to 4.1 min.", "r²SCAN+U+rVV10 relaxation, 4 runs (14 atoms, spin-polarised): from 11 s (24 k-points, 2 steps) to 42 s (72 k-points, 2 steps) on 16 vCPUs, summing to 94 s.", "r²SCAN+U+rVV10 single point with band energies, 2 runs (14 atoms, 72 k-points, spin-polarised): 16 s (bands at 11 k-points) and 29 s (bands at 75 k-points) on 16 vCPUs (AMD EPYC).", "Together these used 1.7 vCPU-hours."]}}